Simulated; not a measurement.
{"formula": "La12Sn5S28", "space_group": "P1", "property": "Bader charges", "method": {"name": "r²SCAN+rVV10, with Bader's analysis of the density", "program": "our DFT code", "known_error": "In our tests on over 100 crystals, our DFT code's and VASP's mean charges of an element differed by 0.01 e in the median, and by about 0.3 e at most, in perchlorates, where our DFT code's match a calculation with all the electrons."}, "notes": ["Sites are numbered by element in the order of the structure's list, and are given only where an element's atoms differ by 0.05 e or more.", "A Bader charge is not an oxidation state: in a salt it's usually smaller, and in an alloy it also counts how the atoms share the space.", "Our own script averages the atoms' charges, and gives any maximum of the density on a bond between two like atoms of a non-metal or metalloid to those atoms.", "The values leave out spin–orbit coupling.", "The remaining notes are on the crystal's structure and ground state.", "The gap in r²SCAN+rVV10 is typically 20 to 30% too narrow, by our tests."], "values": {"mean_charges_e": {"La": 1.95, "Sn": 1.6, "S": -1.12}, "charges_of_unlike_sites_e": {"S1": -1.14, "S2": -1.25, "S3": -1.16, "S4": -1.26, "S5": -1.08, "S6": -1.07, "S7": -1.04, "S8": -1.06, "S9": -1.05, "S10": -1.06, "S11": -1.06, "S12": -1.05, "S13": -1.03, "S14": -1.07, "S15": -1.08, "S16": -1.08, "S17": -1.25, "S18": -1.15, "S19": -1.26, "S20": -1.16, "S21": -1.25, "S22": -1.17, "S23": -1.07, "S24": -1.04, "S25": -1.05, "S26": -1.06, "S27": -1.16, "S28": -1.24}, "mean_basin_volumes_Å3": {"La": 20.8, "Sn": 16.1, "S": 27.9}}, "structure": {"cell": {"a": 10.284, "b": 11.934, "c": 11.944, "alpha": 61.2, "beta": 64.5, "gamma": 64.47}, "sites": [["La", "1a", 0, 0, 0], ["La", "1a", -0.0028, 0.4896, 0.534], ["La", "1a", 0.0794, 0.7216, 0.7184], ["La", "1a", 0.0927, 0.1871, 0.2324], ["La", "1a", 0.2083, 0.0644, 0.5941], ["La", "1a", 0.2322, 0.5702, 0.0724], ["La", "1a", 0.4959, 0.446, 0.484], ["La", "1a", 0.5151, 0.9589, 0.961], ["La", "1a", 0.6437, 0.8303, 0.3273], ["La", "1a", 0.647, 0.2986, 0.8358], ["La", "1a", 0.7197, 0.533, 0.0347], ["La", "1a", 0.731, 0.0215, 0.5525], ["Sn", "1a", 0.1959, 0.8336, 0.2814], ["Sn", "1a", 0.2015, 0.337, 0.7885], ["Sn", "1a", 0.5271, 0.759, 0.6979], ["Sn", "1a", 0.5332, 0.2557, 0.1983], ["Sn", "1a", 0.865, 0.4878, 0.3012], ["S", "1a", 0.0074, 0.4813, 0.0677], ["S", "1a", 0.0301, 0.9908, 0.5248], ["S", "1a", 0.1079, 0.327, 0.3697], ["S", "1a", 0.1316, 0.8191, 0.8628], ["S", "1a", 0.1959, 0.6435, 0.4787], ["S", "1a", 0.1975, 0.1416, 0.9793], ["S", "1a", 0.2851, 0.2994, 0.5831], ["S", "1a", 0.2955, 0.7967, 0.076], ["S", "1a", 0.3407, 0.4746, 0.7546], ["S", "1a", 0.3562, 0.9568, 0.2405], ["S", "1a", 0.3785, 0.2907, 0.0734], ["S", "1a", 0.385, 0.7939, 0.5626], ["S", "1a", 0.434, 0.9626, 0.7368], ["S", "1a", 0.436, 0.4617, 0.2371], ["S", "1a", 0.5239, 0.0708, 0.4003], ["S", "1a", 0.5385, 0.5562, 0.8833], ["S", "1a", 0.5907, 0.1773, 0.717], ["S", "1a", 0.6255, 0.6525, 0.2342], ["S", "1a", 0.7022, 0.0068, 0.0486], ["S", "1a", 0.7118, 0.496, 0.5376], ["S", "1a", 0.7599, 0.7924, 0.8346], ["S", "1a", 0.7697, 0.2979, 0.3399], ["S", "1a", 0.7729, 0.7641, 0.5417], ["S", "1a", 0.7751, 0.2675, 0.0423], ["S", "1a", 0.9511, 0.9887, 0.2701], ["S", "1a", 0.9597, 0.5002, 0.7846], ["S", "1a", 0.9627, 0.6748, 0.2574], ["S", "1a", 0.9648, 0.2072, 0.7484]], "relaxed_in": "r²SCAN+rVV10", "starting_structure": "a calculated one from the Materials Project"}, "ground_state": {"method": "r²SCAN+rVV10", "program": "our DFT code", "energy_above_hull_meV_per_atom": 25, "magnetic_order": "none"}, "run_times": {"this_property": ["Our DFT code, r²SCAN+rVV10 single point with Bader charges (45 atoms, 48 k-points): 1.9 min on 16 vCPUs (AMD EPYC)."]}}